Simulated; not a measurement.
{"material": "VIr₃ on GaN(0001)", "family": "contacts to nitride semiconductors", "design": {"semiconductor": "GaN", "face": "(0001)", "contact": "VIr3"}, "name": "VIr₃ on GaN(0001)", "semiconductor": "GaN", "semiconductor_face": "(0001)", "contact": "VIr3", "contact_structure": "relaxed from COD 1538096", "contact_space_group": "Pm-3m", "spin": "none, so any magnetic order is left out", "terminating_element": null, "segregated_element": null, "method": "Periodic cells of alternating semiconductor and contact, each with two interfaces and its own orientation of the contact, which takes the strain. The learned potential PET-MAD chose each cell's endings and arrangement. Our DFT code then relaxed all but the semiconductor's middle in r²SCAN (PAW, 480 eV). A barrier joins r²SCAN's Fermi level to the bulk's HSE06 band edges through the electrostatic potential in that middle, with spin–orbit coupling in the valence edge. It is the named face's, and the interface energy is the mean of that face's and the opposite one's. The interface energy is against the bulk semiconductor and the strained contact, whose strain energy is the learned potential's, at the chemical potentials given, which are in the middle of any range that is left free, and against the pure element for any added atoms. That with no reservoir has each cell at the potentials that favour it least, of those that the two crystals allow. A relaxation has settled once its forces are under 0.12 eV/Å and the next step promises under 0.03 eV, or once they are under 0.35 eV/Å and two steps have gained under 0.03 eV.", "check_against_measurements": {"summary": "This method failed its comparison with measurements on such contacts. Against published electron barriers of 13 contacts on GaN and AlN, it was 1.16 eV off (root mean square), though studies of n-type and p-type layers differ by more than that among themselves. Within one study, the difference between two contacts was 1.00 eV off, which is worse than the 0.42 eV of predicting none. AlGaN₂, BN, most compounds and interface energies are unchecked. That comparison came before the search was made to favour stoichiometric faces, and a rerun of most of its cases was still worse than predicting none. The calculated gaps of GaN and AlN are 3.15 and 5.61 eV, against a measured 3.43 (Liu et al., MRS Proceedings) and 6.02 (Physical Review B 82, 075208, 2010). So these values are this method's, and aren't known to be a real contact's.", "properties": {}}, "notes": ["on this polar face the barrier is rough, as the potential's slope in the semiconductor's middle is followed in a straight line to the face", "every interface is clean and at 0 K; the search lets the outer 3 to 4 Å of each crystal mix, which for a reactive metal can take up most or all of the contact, as that may be only 11 Å thick", "the search is short and can miss the lowest arrangement, and the barriers have no image lowering or band bending", "the k-mesh is shifted to leave out the zone's centre, so states at a band's very edge aren't sampled; a negative barrier means that the Fermi level lies in the band, and its size is rough", "VASP supplied the band edges' small steps from the k-mesh to the true extrema, and the spin–orbit shift", "in choosing the cells, any more or less N than a stoichiometric face has was priced at whichever end of the semiconductor's range of chemical potentials favours it least", "the search could add or remove outer atoms, so the element that meets the contact needn't be the one that usually ends this face"], "electron_barrier_eV": 1.44, "hole_barrier_eV": 1.71, "hse06_band_gap_eV": 3.15, "interface_energy_J_per_m2": 2.06, "interface_energy_with_no_reservoir_J_per_m2": 2.42, "values_are": "means over the cells", "cells_without_a_result": 0, "barrier_standard_error_eV": 0.19, "barrier_standard_error_is": "from the 0.27 eV by which such a contact's cells usually scatter", "chemical_potentials_against_the_elements_eV": {"Ga": -0.65, "N": -0.65, "V": -1.07, "Ir": -0.36}, "cells": [{"contact_face": "(100)", "contact_strains_percent": [2.5, -1.4], "area_angstrom2": 44.0, "formula": "Ga45Ir34N45V13", "electron_barrier_eV": 1.35, "hole_barrier_eV": 1.8, "interface_energy_J_per_m2": 2.35, "rough_electron_barrier_at_the_opposite_face_eV": 0.87, "k_mesh": [6, 4, 1], "largest_force_eV_per_angstrom": 0.121, "relaxation_settled": true, "thickest_mixed_layer_angstrom": 0.0, "contact_atoms": 47, "contact_atoms_over_3.6_angstrom_from_the_semiconductors": 36, "structure_from_the_learned_potential": {"lattice_angstrom": [[0.0, 5.523, 0.0], [-7.971, -2.761, 0.0], [2.398, 1.017, 38.935]], "species": ["Ir", "Ir", "Ir", "Ir", "Ir", "Ir", "V", "V", "V", "Ir", "Ir", "N", "N", "N", "N", "N", "Ga", "Ga", "Ga", "Ga", "Ga", "N", "N", "N", "N", "N", "Ga", "Ga", "Ga", "Ga", "Ga", "N", "N", "N", "N", "N", "Ga", "Ga", "Ga", "Ga", "Ga", "N", "N", "N", "N", "N", "Ga", "Ga", "Ga", "Ga", "Ga", "N", "N", "N", "N", "N", "Ga", "Ga", "Ga", "Ga", "Ga", "N", "N", "N", "N", "N", "Ga", "Ga", "Ga", "Ga", "Ga", "N", "N", "N", "N", "N", "Ga", "Ga", "Ga", "Ga", "Ga", "N", "N", "N", "N", "N", "Ga", "Ga", "Ga", "Ga", "Ga", "N", "N", "N", "N", "Ga", "Ga", "Ga", "Ga", "N", "Ga", "V", "Ir", "Ir", "Ir", "Ir", "Ir", "V", "V", "V", "Ir", "Ir", "Ir", "Ir", "Ir", "Ir", "Ir", "Ir", "Ir", "V", "V", "V", "Ir", "Ir", "Ir", "Ir", "Ir", "Ir", "Ir", "Ir", "Ir", "V", "V", "V", "Ir", "Ir", "Ir"], "cartesian_positions_angstrom": [[-5.58, 1.403, -14.492], [-5.577, -1.358, -14.495], [-0.276, 1.373, -14.309], [-2.912, 1.375, -14.31], [-0.279, 4.177, -14.295], [-2.908, 4.174, -14.295], [-1.592, 2.761, -12.69], [-4.054, 0.026, -12.571], [-7.095, 2.788, -12.572], [-6.748, 0.016, -12.579], [-4.409, 2.78, -12.578], [-3.248, -0.004, -10.79], [-7.902, 2.758, -10.79], [-1.591, 2.748, -10.745], [-4.78, 2.764, -10.548], [-6.37, 0.002, -10.55], [-1.589, 4.623, -10.174], [-3.176, 1.825, -10.067], [-0.004, 1.826, -10.068], [-6.363, 1.825, -9.967], [-4.787, -0.936, -9.966], [-1.592, 4.613, -8.199], [-3.175, 1.833, -8.118], [-0.008, 1.833, -8.119], [-6.382, 1.846, -8.05], [-4.772, -0.915, -8.049], [-1.592, 2.776, -7.484], [-3.165, 0.002, -7.455], [-0.018, 0.003, -7.456], [-4.767, 2.753, -7.434], [-6.388, -0.007, -7.434], [-6.38, -0.004, -5.499], [-3.178, 0.001, -5.515], [-4.778, 2.757, -5.499], [-0.008, 0.001, -5.516], [-1.593, 2.77, -5.534], [-0.006, 1.842, -4.863], [-4.777, -0.92, -4.863], [-6.379, 1.842, -4.863], [-1.593, 4.601, -4.858], [-3.18, 1.842, -4.863], [0.0, 1.841, -2.917], [-4.783, -0.92, -2.917], [-6.377, 1.841, -2.917], [-1.594, 4.602, -2.917], [-3.188, 1.841, -2.917], [-6.377, 0.0, -2.277], [-3.188, 0.0, -2.277], [-4.783, 2.761, -2.277], [0.0, 0.0, -2.277], [-1.594, 2.761, -2.277], [-6.377, 0.0, -0.32], [-3.188, 0.0, -0.32], [-4.783, 2.761, -0.32], [0.0, 0.0, -0.32], [-1.594, 2.761, -0.32], [0.0, 1.841, 0.32], [-4.783, -0.92, 0.32], [-6.377, 1.841, 0.32], [-1.594, 4.602, 0.32], [-3.188, 1.841, 0.32], [0.0, 1.841, 2.277], [-4.783, -0.92, 2.277], [-6.377, 1.841, 2.277], [-1.594, 4.602, 2.277], [-3.188, 1.841, 2.277], [-6.377, 0.0, 2.917], [-3.188, 0.0, 2.917], [-4.783, 2.761, 2.917], [0.0, 0.0, 2.917], [-1.594, 2.761, 2.917], [-6.382, 0.0, 4.878], [-3.189, -0.001, 4.896], [-4.784, 2.762, 4.883], [0.001, 0.0, 4.877], [-1.595, 2.762, 4.882], [-0.001, 1.838, 5.509], [-4.799, -0.922, 5.49], [-6.38, 1.839, 5.508], [-1.58, 4.599, 5.491], [-3.188, 1.853, 5.493], [-0.0, 1.842, 7.459], [-6.384, 1.844, 7.458], [-1.592, 4.601, 7.487], [-4.791, -0.918, 7.486], [-3.189, 1.842, 7.492], [-3.19, -0.006, 7.894], [-4.803, 2.756, 8.107], [-6.401, 0.016, 8.119], [-7.959, -2.747, 8.123], [-1.577, 2.757, 8.121], [-4.793, 2.764, 10.024], [-1.586, 2.758, 10.038], [-6.418, 0.006, 10.049], [-7.948, 2.758, 10.053], [-6.364, 1.818, 10.81], [-3.194, 2.015, 10.807], [-0.01, 1.799, 10.841], [-4.969, -1.006, 10.836], [-3.196, -0.034, 10.73], [-1.408, 4.498, 10.89], [-3.213, 0.003, 12.639], [-0.634, 5.195, 13.201], [-5.688, -0.533, 13.199], [-5.866, 2.275, 13.232], [-0.506, 2.436, 13.244], [-3.17, 2.424, 13.252], [-7.146, 1.002, 14.915], [-1.816, 1.1, 15.008], [-4.506, 3.79, 15.036], [-1.914, 3.871, 15.011], [-4.451, 0.942, 15.004], [-7.172, -1.767, 15.013], [-5.825, 2.408, 16.924], [-3.182, -0.356, 16.988], [-0.537, 2.418, 16.91], [-0.52, 5.174, 16.958], [-5.837, -0.34, 16.938], [-3.178, 2.403, 16.949], [-7.162, 1.026, 18.807], [-4.509, 3.786, 18.78], [-1.842, 1.028, 18.785], [-7.164, -1.726, 18.813], [-4.514, 1.034, 18.845], [-1.847, 3.779, 18.843], [-5.847, 2.42, 20.734], [-3.18, -0.348, 20.758], [-0.514, 2.403, 20.734], [-0.515, 5.179, 20.735], [-5.844, -0.359, 20.736], [-3.18, 2.412, 20.76], [-7.162, 1.027, 22.518], [-4.483, 3.789, 22.583], [-1.872, 1.028, 22.584], [-7.168, -1.734, 22.688], [-4.561, 1.036, 22.636], [-1.8, 3.796, 22.636]]}, "structure_relaxed_in_r2scan": {"lattice_angstrom": [[0.0, 5.523, 0.0], [-7.971, -2.761, 0.0], [2.374, 0.901, 38.89]], "species": ["Ir", "Ir", "Ir", "Ir", "Ir", "Ir", "V", "V", "V", "Ir", "Ir", "N", "N", "N", "N", "N", "Ga", "Ga", "Ga", "Ga", "Ga", "N", "N", "N", "N", "N", "Ga", "Ga", "Ga", "Ga", "Ga", "N", "N", "N", "N", "N", "Ga", "Ga", "Ga", "Ga", "Ga", "N", "N", "N", "N", "N", "Ga", "Ga", "Ga", "Ga", "Ga", "N", "N", "N", "N", "N", "Ga", "Ga", "Ga", "Ga", "Ga", "N", "N", "N", "N", "N", "Ga", "Ga", "Ga", "Ga", "Ga", "N", "N", "N", "N", "N", "Ga", "Ga", "Ga", "Ga", "Ga", "N", "N", "N", "N", "N", "Ga", "Ga", "Ga", "Ga", "Ga", "N", "N", "N", "N", "Ga", "Ga", "Ga", "Ga", "N", "Ga", "V", "Ir", "Ir", "Ir", "Ir", "Ir", "V", "V", "V", "Ir", "Ir", "Ir", "Ir", "Ir", "Ir", "Ir", "Ir", "Ir", "V", "V", "V", "Ir", "Ir", "Ir", "Ir", "Ir", "Ir", "Ir", "Ir", "Ir", "V", "V", "V", "Ir", "Ir", "Ir"], "cartesian_positions_angstrom": [[-5.578, 1.41, -14.56], [-5.581, -1.356, -14.578], [-0.273, 1.392, -14.302], [-2.914, 1.384, -14.304], [-0.275, 4.184, -14.304], [-2.914, 4.182, -14.288], [-1.592, 2.761, -12.713], [-4.06, 0.026, -12.57], [-7.102, 2.79, -12.573], [-6.644, 0.033, -12.595], [-4.514, 2.79, -12.595], [-3.257, -0.002, -10.778], [-7.905, 2.759, -10.779], [-1.595, 2.746, -10.761], [-4.78, 2.76, -10.538], [-6.38, 0.001, -10.538], [-1.595, 4.62, -10.187], [-3.181, 1.829, -10.072], [-0.009, 1.83, -10.072], [-6.362, 1.823, -9.964], [-4.801, -0.939, -9.964], [-1.594, 4.608, -8.19], [-3.176, 1.832, -8.105], [-0.013, 1.832, -8.106], [-6.386, 1.846, -8.035], [-4.775, -0.916, -8.035], [-1.594, 2.775, -7.485], [-3.166, 0.0, -7.46], [-0.022, 0.001, -7.459], [-4.769, 2.752, -7.438], [-6.391, -0.008, -7.438], [-6.382, -0.005, -5.494], [-3.179, 0.0, -5.509], [-4.778, 2.756, -5.494], [-0.009, 0.0, -5.509], [-1.594, 2.771, -5.525], [-0.008, 1.841, -4.868], [-4.779, -0.92, -4.869], [-6.381, 1.841, -4.869], [-1.594, 4.601, -4.862], [-3.181, 1.841, -4.868], [0.0, 1.841, -2.917], [-4.783, -0.92, -2.917], [-6.377, 1.841, -2.917], [-1.594, 4.602, -2.917], [-3.188, 1.841, -2.917], [-6.377, 0.0, -2.277], [-3.188, 0.0, -2.277], [-4.783, 2.761, -2.277], [0.0, 0.0, -2.277], [-1.594, 2.761, -2.277], [-6.377, 0.0, -0.32], [-3.188, 0.0, -0.32], [-4.783, 2.761, -0.32], [0.0, 0.0, -0.32], [-1.594, 2.761, -0.32], [0.0, 1.841, 0.32], [-4.783, -0.92, 0.32], [-6.377, 1.841, 0.32], [-1.594, 4.602, 0.32], [-3.188, 1.841, 0.32], [0.0, 1.841, 2.277], [-4.783, -0.92, 2.277], [-6.377, 1.841, 2.277], [-1.594, 4.602, 2.277], [-3.188, 1.841, 2.277], [-6.377, 0.0, 2.917], [-3.188, 0.0, 2.917], [-4.783, 2.761, 2.917], [0.0, 0.0, 2.917], [-1.594, 2.761, 2.917], [-6.37, 0.0, 4.861], [-3.188, 0.006, 4.864], [-4.775, 2.769, 4.873], [-0.007, 0.001, 4.861], [-1.601, 2.77, 4.872], [0.0, 1.846, 5.492], [-4.774, -0.909, 5.516], [-6.377, 1.846, 5.491], [-1.602, 4.613, 5.517], [-3.187, 1.836, 5.521], [0.001, 1.853, 7.422], [-6.379, 1.854, 7.422], [-1.609, 4.623, 7.48], [-4.77, -0.899, 7.479], [-3.186, 1.822, 7.487], [-3.189, -0.003, 8.162], [-4.792, 2.767, 8.079], [-6.392, 0.022, 8.082], [-7.958, -2.74, 8.084], [-1.58, 2.769, 8.087], [-4.79, 2.777, 9.994], [-1.576, 2.778, 10.003], [-6.421, 0.033, 10.003], [-7.926, 2.789, 10.003], [-6.36, 1.846, 10.754], [-3.185, 1.981, 10.728], [-0.002, 1.833, 10.766], [-4.941, -0.967, 10.754], [-3.187, -0.018, 10.39], [-1.429, 4.554, 10.786], [-3.215, -0.022, 12.606], [-0.688, 5.12, 13.16], [-5.723, -0.608, 13.141], [-5.888, 2.184, 13.201], [-0.547, 2.341, 13.186], [-3.19, 2.309, 13.201], [-7.187, 0.891, 14.816], [-1.851, 0.992, 14.929], [-4.534, 3.664, 14.898], [-1.939, 3.745, 14.975], [-4.472, 0.827, 14.963], [-7.201, -1.854, 14.965], [-5.854, 2.312, 16.882], [-3.204, -0.461, 16.94], [-0.56, 2.304, 16.875], [-0.55, 5.076, 16.906], [-5.863, -0.446, 16.893], [-3.207, 2.3, 16.918], [-7.189, 0.927, 18.726], [-4.538, 3.697, 18.694], [-1.878, 0.919, 18.699], [-7.186, -1.826, 18.755], [-4.538, 0.926, 18.783], [-1.871, 3.683, 18.779], [-5.879, 2.308, 20.673], [-3.206, -0.452, 20.697], [-0.532, 2.304, 20.678], [-0.537, 5.073, 20.681], [-5.873, -0.456, 20.679], [-3.207, 2.313, 20.692], [-7.192, 0.929, 22.456], [-4.515, 3.671, 22.521], [-1.894, 0.938, 22.517], [-7.194, -1.838, 22.627], [-4.573, 0.941, 22.556], [-1.841, 3.682, 22.552]]}}, {"contact_face": "(111)", "contact_strains_percent": [2.5, 2.5], "area_angstrom2": 26.4, "formula": "Ga29Ir21N27V7", "electron_barrier_eV": 1.53, "hole_barrier_eV": 1.62, "interface_energy_J_per_m2": 1.78, "rough_electron_barrier_at_the_opposite_face_eV": 2.22, "k_mesh": [6, 6, 1], "largest_force_eV_per_angstrom": 0.08, "relaxation_settled": true, "thickest_mixed_layer_angstrom": 0.0, "contact_atoms": 28, "contact_atoms_over_3.6_angstrom_from_the_semiconductors": 21, "structure_from_the_learned_potential": {"lattice_angstrom": [[0.0, 5.523, 0.0], [-4.783, -2.761, 0.0], [-1.599, -2.77, 40.805]], "species": ["V", "Ir", "Ir", "Ir", "V", "Ir", "Ir", "Ir", "Ga", "Ga", "N", "N", "N", "Ga", "Ga", "Ga", "N", "N", "N", "Ga", "Ga", "Ga", "N", "N", "N", "Ga", "Ga", "Ga", "N", "N", "N", "Ga", "Ga", "Ga", "N", "N", "N", "Ga", "Ga", "Ga", "N", "N", "N", "Ga", "Ga", "Ga", "N", "N", "N", "Ga", "Ga", "Ga", "N", "N", "N", "Ga", "Ga", "Ga", "N", "N", "Ga", "Ga", "Ga", "N", "V", "Ir", "Ir", "Ir", "Ir", "Ir", "Ir", "V", "V", "Ir", "Ir", "Ir", "V", "Ir", "Ir", "Ir", "V", "Ir", "Ir", "Ir"], "cartesian_positions_angstrom": [[-1.592, 2.76, -16.63], [-3.983, 1.373, -16.634], [-3.986, -1.371, -16.635], [-1.608, -0.0, -16.635], [-3.186, -0.011, -14.593], [-3.184, 2.763, -14.468], [-0.801, 4.138, -14.466], [-0.802, 1.386, -14.468], [-4.782, -2.766, -12.543], [-1.596, 2.761, -12.547], [-4.778, -2.761, -10.665], [-1.591, 2.761, -10.666], [-3.184, -0.0, -10.686], [-1.644, -0.891, -10.055], [-4.725, -0.887, -10.056], [-3.182, 1.778, -10.054], [-0.004, 1.837, -8.095], [-1.584, 4.598, -8.095], [-3.186, 1.85, -8.094], [-3.186, 0.001, -7.472], [-1.591, 2.762, -7.462], [-4.78, 2.762, -7.462], [-3.187, 0.0, -5.51], [0.001, 0.0, -5.505], [-1.593, 2.761, -5.505], [0.002, 1.842, -4.874], [-1.593, -0.92, -4.874], [-3.187, 1.84, -4.874], [0.0, 1.841, -2.917], [-1.594, -0.92, -2.917], [-3.188, 1.841, -2.917], [-3.188, 0.0, -2.277], [0.0, 0.0, -2.277], [-1.594, 2.761, -2.277], [-3.188, 0.0, -0.32], [0.0, 0.0, -0.32], [-1.594, 2.761, -0.32], [0.0, 1.841, 0.32], [-1.594, -0.92, 0.32], [-3.188, 1.841, 0.32], [0.0, 1.841, 2.277], [-1.594, -0.92, 2.277], [-3.188, 1.841, 2.277], [-3.188, 0.0, 2.917], [0.0, 0.0, 2.917], [-1.594, 2.761, 2.917], [-3.19, -0.001, 4.887], [-0.002, -0.001, 4.909], [-1.596, 2.76, 4.89], [0.0, 1.856, 5.492], [-1.61, -0.927, 5.492], [-3.177, 1.831, 5.492], [-1.606, -0.922, 7.489], [-3.187, 1.832, 7.489], [-4.782, -0.913, 7.489], [-0.004, -0.002, 7.851], [-1.598, 2.761, 8.146], [-3.192, -0.001, 8.171], [-1.6, 2.76, 10.037], [-3.193, -0.001, 10.077], [-0.018, 2.014, 10.934], [-1.744, 4.502, 10.937], [-3.035, 1.766, 10.938], [-0.006, -0.003, 10.922], [-0.005, -0.004, 12.846], [-0.038, 2.753, 13.303], [-2.382, 4.1, 13.303], [-2.374, 1.395, 13.303], [-4.001, -1.385, 15.432], [-3.976, 1.37, 15.435], [-1.603, -0.029, 15.435], [-1.6, 2.75, 15.374], [-3.19, -0.018, 17.512], [-0.788, 4.131, 17.615], [-3.203, 2.765, 17.615], [-0.813, 1.355, 17.615], [-0.002, 5.509, 19.782], [-2.4, 1.374, 19.794], [-0.01, 2.75, 19.794], [-2.396, 4.129, 19.796], [-1.592, 2.741, 21.883], [-3.994, -1.388, 21.977], [-1.603, -0.008, 21.978], [-3.994, 1.37, 21.978]]}, "structure_relaxed_in_r2scan": {"lattice_angstrom": [[0.0, 5.523, 0.0], [-4.783, -2.761, 0.0], [-1.594, -2.763, 40.648]], "species": ["V", "Ir", "Ir", "Ir", "V", "Ir", "Ir", "Ir", "Ga", "Ga", "N", "N", "N", "Ga", "Ga", "Ga", "N", "N", "N", "Ga", "Ga", "Ga", "N", "N", "N", "Ga", "Ga", "Ga", "N", "N", "N", "Ga", "Ga", "Ga", "N", "N", "N", "Ga", "Ga", "Ga", "N", "N", "N", "Ga", "Ga", "Ga", "N", "N", "N", "Ga", "Ga", "Ga", "N", "N", "N", "Ga", "Ga", "Ga", "N", "N", "Ga", "Ga", "Ga", "N", "V", "Ir", "Ir", "Ir", "Ir", "Ir", "Ir", "V", "V", "Ir", "Ir", "Ir", "V", "Ir", "Ir", "Ir", "V", "Ir", "Ir", "Ir"], "cartesian_positions_angstrom": [[-1.598, 2.758, -16.536], [-3.966, 1.358, -16.627], [-3.971, -1.354, -16.622], [-1.624, 0.0, -16.627], [-3.182, 0.008, -14.561], [-3.191, 2.761, -14.48], [-0.794, 4.146, -14.484], [-0.796, 1.378, -14.482], [-4.788, -2.767, -12.522], [-1.59, 2.766, -12.55], [-4.783, -2.762, -10.66], [-1.594, 2.761, -10.68], [-3.188, -0.001, -10.701], [-1.653, -0.891, -10.051], [-4.727, -0.885, -10.052], [-3.184, 1.774, -10.052], [-0.006, 1.838, -8.095], [-1.589, 4.597, -8.094], [-3.187, 1.847, -8.095], [-3.189, -0.0, -7.464], [-1.594, 2.761, -7.457], [-4.782, 2.761, -7.461], [-3.188, -0.0, -5.508], [0.0, -0.0, -5.506], [-1.594, 2.761, -5.504], [0.0, 1.84, -4.872], [-1.594, -0.92, -4.872], [-3.189, 1.84, -4.872], [0.0, 1.841, -2.917], [-1.594, -0.92, -2.917], [-3.188, 1.841, -2.917], [-3.188, 0.0, -2.277], [0.0, 0.0, -2.277], [-1.594, 2.761, -2.277], [-3.188, 0.0, -0.32], [0.0, 0.0, -0.32], [-1.594, 2.761, -0.32], [0.0, 1.841, 0.32], [-1.594, -0.92, 0.32], [-3.188, 1.841, 0.32], [0.0, 1.841, 2.277], [-1.594, -0.92, 2.277], [-3.188, 1.841, 2.277], [-3.188, 0.0, 2.917], [0.0, 0.0, 2.917], [-1.594, 2.761, 2.917], [-3.191, -0.002, 4.88], [-0.002, -0.003, 4.873], [-1.596, 2.759, 4.884], [-0.0, 1.833, 5.51], [-1.593, -0.919, 5.51], [-3.196, 1.839, 5.51], [-1.59, -0.916, 7.473], [-3.205, 1.838, 7.473], [-4.783, -0.937, 7.473], [-0.004, -0.005, 8.135], [-1.599, 2.756, 8.08], [-3.193, -0.005, 8.098], [-1.601, 2.754, 10.01], [-3.195, -0.008, 10.051], [-0.021, 1.866, 10.743], [-1.622, 4.566, 10.743], [-3.16, 1.829, 10.742], [-0.006, -0.007, 10.151], [-0.007, -0.006, 13.226], [-0.023, 2.71, 13.175], [-2.339, 4.139, 13.178], [-2.414, 1.416, 13.173], [-3.992, -1.387, 15.317], [-3.986, 1.39, 15.314], [-1.584, 0.001, 15.319], [-1.59, 2.75, 15.178], [-3.181, -0.001, 17.507], [-0.792, 4.14, 17.486], [-3.191, 2.763, 17.49], [-0.804, 1.371, 17.491], [0.007, 5.53, 19.654], [-2.39, 1.385, 19.668], [-0.005, 2.755, 19.668], [-2.391, 4.136, 19.666], [-1.589, 2.761, 21.793], [-3.98, -1.38, 21.837], [-1.592, 0.002, 21.837], [-3.986, 1.379, 21.836]]}}], "notes_on_the_results": {"notes": ["the search could add or remove atoms at the chemical potentials given, as if from a reservoir, and the interface energy includes what that gained; had the two crystals been their only source, with pure elements left over, the same cells would give 2.42 J/m², or less if those elements reacted in turn"]}, "run_times": ["structure search with the learned potential PET-MAD, 2 runs (84 to 137 atoms): 435 to 746 s each on 16 vCPUs (AMD EPYC).", "r²SCAN relaxation in our DFT code, 2 runs (84 to 137 atoms): 429 to 444 s each on 16 vCPUs (AMD EPYC, Intel Xeon).", "r²SCAN single point in our DFT code (137 atoms): 711 s on 16 vCPUs (AMD EPYC).", "r²SCAN single point in our DFT code (84 atoms): 105 s on 16 vCPUs (AMD EPYC)."]}